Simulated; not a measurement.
{"material": "amorphous La₀.₉Ti₀.₁O₁.₅₅ on GaP", "family": "amorphous insulators on silicon, germanium and other cubic channels", "design": {"channel": "GaP", "host": "La", "guest": "Ti", "share": 0.1, "nitrogen": 0}, "what": "one periodic stack of amorphous La₀.₉Ti₀.₁O₁.₅₅ and GaP(001), with two interfaces", "formula": "Ga48La38Ti4O77P40", "method": "A stack is periodic, with two abrupt interfaces on GaP(001), and has no native oxide, interlayer, hydrogen or fixed charge. Both of the channel's faces end in Ga. The insulator has just enough extra anions to take the electrons of the faces' cut bonds. The insulator was melted and quenched between the faces by the learned potential PET-MAD, with every mass set to 25 u, under restraints that keep the channel whole, its back bonds free of anions, the anions apart and the film unpolarised. Then r²SCAN relaxed it for up to about eight steps at one k-point, with the channel's inner planes held, and lined up the two sides by the potentials at their atoms. The insulator's edges are medians over 6 cells of the glass alone, which PET-MAD quenched and r²SCAN relaxed. They are from PBE0 with 1/ε∞ of exact exchange, in one snapshot of PET-MAD's zero-point and 300 K vibrations. The channel's edges are HSE06's at r²SCAN's lattice, with the valence edge raised as spin–orbit coupling raises r²SCAN's. The code is our DFT code, but for the channel's lattice and spin–orbit shift and the glass's ε∞, which are VASP's.", "check_against_measurements": {"summary": "This method failed its check, against internal photoemission from one group on 12 channels and photoemission from seven groups on silicon. Between channels, a change in the insulator's conduction edge over the channel's valence edge was 0.68 eV off (root mean square), where 0.5 was allowed and predicting no change gives 0.70. A change of insulator was 0.69 eV off for electrons, against 0.64, and 0.87 for holes, against 0.92. Without silica, both were about twice as far off as predicting no change. Against internal photoemission, the conduction edges of insulators other than silica lay 0.5 eV too low on silicon, on average, and 0.5 eV too high on germanium. Barriers for holes were 0.7 eV too high on average, and Al₂O₃'s and HfO₂'s on silicon 0.9 to 2.3 eV too high. Nine of the alloy channels weren't compared, SiGe among them. The channel's gap, which the barrier for electrons subtracts, is unchecked, as are the density, the permittivity and the bonds.", "properties": {}}, "caveats": ["The potential feels no long-range field, and it sets where the ions near the interface end up, and so the interface's dipole. Melting eight pairs again in r²SCAN moved their mean barriers by up to 0.7 eV, and the standard errors leave that out.", "A stack has a gap if r²SCAN gives it over 0.3 eV at its one k-point. The others are averaged in, and the mean is unsound if they are the majority.", "By our own rule, a cell is partly crystallised if its cations' strongest Bragg peak is over half a perfect crystal's. Glassy ones have 0.15 to 0.4 of it, and some lie between.", "The hybrid's gaps of these glasses can miss those of real films by about 2 eV either way. Silica's is 9.9 eV against a measured 8.9 (Afanas'ev and Stesmans, 2000)."], "this_stack": {"electron_barrier_ev": 0.984, "hole_barrier_ev": 1.893, "r2scan_gap_at_one_k_point_ev": 2.305}, "mean_of_all_stacks": {"electron_barrier_ev": 1.304, "hole_barrier_ev": 1.574, "percent_with_a_gap": 100.0}, "partly_crystallised": false, "strongest_bragg_peak_of_the_cations": 0.311, "mean_atom_of_the_channel_faces": {"bonds_to_insulator_anions": 2.062, "bonds_to_insulator_cations": 0.062, "bonds_along_the_face": 0.0, "share_with_under_four_bonds": 0.0}, "largest_force_left_ev_angstrom": 0.802, "quench_ps": 13.8, "structure_from_learned_potential": {"lattice_angstrom": [[10.9, 0.0, 0.0], [0.0, 10.9, 0.0], [0.0, 0.0, 32.979]], "sites_fractional": [["Ga", 0.0078, 0.9756, 0.4166], ["Ga", 0.2653, 0.2501, 0.412], ["Ga", 0.0174, 0.5082, 0.4098], ["Ga", 0.2384, 0.7345, 0.408], ["Ga", 0.4604, 0.9531, 0.416], ["Ga", 0.7948, 0.288, 0.4179], ["Ga", 0.4807, 0.4873, 0.4133], ["Ga", 0.7695, 0.7646, 0.4096], ["P", 0.1293, 0.3675, 0.3721], ["P", 0.3816, 0.1151, 0.3726], ["P", 0.1247, 0.8711, 0.3688], ["P", 0.3763, 0.6197, 0.3703], ["P", 0.632, 0.3758, 0.3747], ["P", 0.8861, 0.1278, 0.3786], ["P", 0.6215, 0.8749, 0.3738], ["P", 0.878, 0.624, 0.3705], ["Ga", 0.999, 0.2476, 0.3312], ["Ga", 0.2506, 0.0004, 0.3299], ["Ga", 0.9986, 0.7501, 0.3287], ["Ga", 0.2499, 0.4965, 0.3299], ["Ga", 0.5046, 0.2493, 0.3315], ["Ga", 0.7513, 0.006, 0.3332], ["Ga", 0.5009, 0.7492, 0.3303], ["Ga", 0.7479, 0.4997, 0.3303], ["P", 0.125, 0.125, 0.2892], ["P", 0.375, 0.375, 0.2892], ["P", 0.125, 0.625, 0.2892], ["P", 0.375, 0.875, 0.2892], ["P", 0.625, 0.125, 0.2892], ["P", 0.875, 0.375, 0.2892], ["P", 0.625, 0.625, 0.2892], ["P", 0.875, 0.875, 0.2892], ["Ga", 0.0, 0.0, 0.2479], ["Ga", 0.25, 0.25, 0.2479], ["Ga", 0.0, 0.5, 0.2479], ["Ga", 0.25, 0.75, 0.2479], ["Ga", 0.5, 0.0, 0.2479], ["Ga", 0.75, 0.25, 0.2479], ["Ga", 0.5, 0.5, 0.2479], ["Ga", 0.75, 0.75, 0.2479], ["P", 0.125, 0.375, 0.2066], ["P", 0.375, 0.125, 0.2066], ["P", 0.125, 0.875, 0.2066], ["P", 0.375, 0.625, 0.2066], ["P", 0.625, 0.375, 0.2066], ["P", 0.875, 0.125, 0.2066], ["P", 0.625, 0.875, 0.2066], ["P", 0.875, 0.625, 0.2066], ["Ga", 0.0, 0.25, 0.1653], ["Ga", 0.25, 0.0, 0.1653], ["Ga", 0.0, 0.75, 0.1653], ["Ga", 0.25, 0.5, 0.1653], ["Ga", 0.5, 0.25, 0.1653], ["Ga", 0.75, 0.0, 0.1653], ["Ga", 0.5, 0.75, 0.1653], ["Ga", 0.75, 0.5, 0.1653], ["P", 0.125, 0.125, 0.1239], ["P", 0.375, 0.375, 0.1239], ["P", 0.125, 0.625, 0.1239], ["P", 0.375, 0.875, 0.1239], ["P", 0.625, 0.125, 0.1239], ["P", 0.875, 0.375, 0.1239], ["P", 0.625, 0.625, 0.1239], ["P", 0.875, 0.875, 0.1239], ["Ga", 0.9962, 0.002, 0.0823], ["Ga", 0.2554, 0.2464, 0.0814], ["Ga", 0.0051, 0.4973, 0.0821], ["Ga", 0.2441, 0.7565, 0.0828], ["Ga", 0.4948, 0.002, 0.0836], ["Ga", 0.7489, 0.2536, 0.0825], ["Ga", 0.4987, 0.4999, 0.0824], ["Ga", 0.7549, 0.7473, 0.0838], ["P", 0.1409, 0.381, 0.0402], ["P", 0.3662, 0.1083, 0.0377], ["P", 0.1092, 0.8698, 0.0385], ["P", 0.376, 0.6371, 0.0435], ["P", 0.6209, 0.3734, 0.0387], ["P", 0.877, 0.1338, 0.0406], ["P", 0.6236, 0.8733, 0.0467], ["P", 0.8836, 0.6274, 0.0407], ["Ga", 0.0187, 0.2466, 0.0009], ["Ga", 0.205, 0.9972, 0.9931], ["Ga", 0.0127, 0.7313, 0.9922], ["Ga", 0.2519, 0.5338, 0.9994], ["Ga", 0.5112, 0.2195, 0.0009], ["Ga", 0.7342, 0.0064, 0.0085], ["Ga", 0.5106, 0.75, 0.0033], ["Ga", 0.7407, 0.5231, 0.0038], ["O", 0.9026, 0.412, 0.4395], ["O", 0.1248, 0.6234, 0.4362], ["O", 0.8749, 0.8745, 0.5282], ["La", 0.4164, 0.5118, 0.6721], ["O", 0.1219, 0.5184, 0.7865], ["La", 0.2886, 0.8673, 0.8104], ["O", 0.0289, 0.2947, 0.6422], ["O", 0.9872, 0.2094, 0.7877], ["La", 0.5636, 0.4547, 0.9334], ["O", 0.6015, 0.8118, 0.5754], ["O", 0.3394, 0.5052, 0.9508], ["O", 0.8906, 0.8955, 0.809], ["La", 0.9766, 0.5167, 0.9186], ["O", 0.1322, 0.1396, 0.9763], ["La", 0.816, 0.7646, 0.5813], ["O", 0.5217, 0.5213, 0.4659], ["La", 0.6737, 0.9347, 0.8222], ["O", 0.5756, 0.6187, 0.8916], ["La", 0.7585, 0.0998, 0.9198], ["O", 0.1732, 0.3821, 0.533], ["La", 0.9415, 0.4393, 0.5759], ["O", 0.7511, 0.7885, 0.6903], ["O", 0.5881, 0.073, 0.8777], ["O", 0.3644, 0.3753, 0.4331], ["O", 0.2651, 0.1718, 0.4619], ["O", 0.4696, 0.8174, 0.9543], ["O", 0.1184, 0.8072, 0.7639], ["La", 0.4361, 0.1152, 0.708], ["O", 0.1287, 0.393, 0.8837], ["O", 0.6966, 0.2895, 0.4644], ["O", 0.6298, 0.1754, 0.6925], ["O", 0.1348, 0.6255, 0.9717], ["Ti", 0.8684, 0.8994, 0.6738], ["O", 0.8839, 0.0337, 0.7059], ["La", 0.7327, 0.5254, 0.4796], ["La", 0.5767, 0.0276, 0.6035], ["La", 0.9935, 0.6672, 0.8092], ["O", 0.3141, 0.1752, 0.8855], ["O", 0.0918, 0.9672, 0.4658], ["O", 0.5166, 0.4257, 0.801], ["La", 0.2329, 0.3063, 0.937], ["O", 0.9475, 0.7429, 0.9406], ["La", 0.5456, 0.7702, 0.7272], ["O", 0.6594, 0.1656, 0.7984], ["O", 0.7384, 0.3937, 0.535], ["O", 0.7929, 0.9379, 0.9619], ["La", 0.0697, 0.1776, 0.4965], ["La", 0.5846, 0.3959, 0.582], ["O", 0.775, 0.9041, 0.8821], ["La", 0.0122, 0.7544, 0.4903], ["Ti", 0.4917, 0.6928, 0.5928], ["La", 0.4896, 0.2403, 0.8405], ["O", 0.178, 0.4091, 0.7076], ["O", 0.6256, 0.7485, 0.7915], ["La", 0.6378, 0.3448, 0.742], ["La", 0.8194, 0.2061, 0.6574], ["O", 0.4984, 0.221, 0.6065], ["O", 0.4429, 0.9383, 0.7594], ["La", 0.9874, 0.3929, 0.7468], ["La", 0.7284, 0.9457, 0.4856], ["O", 0.4314, 0.3431, 0.7163], ["La", 0.2719, 0.9243, 0.628], ["La", 0.2967, 0.2356, 0.5748], ["O", 0.9221, 0.2432, 0.5458], ["La", 0.9981, 0.9143, 0.8785], ["Ti", 0.7809, 0.2259, 0.5164], ["La", 0.2931, 0.935, 0.5027], ["O", 0.6668, 0.1226, 0.5365], ["O", 0.7175, 0.73, 0.4615], ["O", 0.4517, 0.2641, 0.9506], ["Ti", 0.1801, 0.303, 0.6633], ["O", 0.0304, 0.8423, 0.6698], ["O", 0.625, 0.1099, 0.9795], ["O", 0.3887, 0.8672, 0.8712], ["O", 0.2326, 0.9193, 0.9438], ["O", 0.5831, 0.5893, 0.6246], ["O", 0.1383, 0.7515, 0.8578], ["La", 0.8167, 0.2589, 0.832], ["O", 0.8898, 0.6099, 0.5292], ["O", 0.4484, 0.9577, 0.6608], ["O", 0.8595, 0.6194, 0.8643], ["O", 0.7698, 0.3794, 0.6198], ["O", 0.6567, 0.3488, 0.8747], ["O", 0.3084, 0.2561, 0.7989], ["O", 0.2783, 0.3884, 0.6289], ["O", 0.8812, 0.8747, 0.4333], ["O", 0.8081, 0.4302, 0.7923], ["O", 0.1811, 0.0813, 0.5433], ["O", 0.6004, 0.5489, 0.7111], ["La", 0.0053, 0.9995, 0.7652], ["O", 0.2103, 0.7441, 0.5146], ["La", 0.1441, 0.2176, 0.8409], ["La", 0.3009, 0.7267, 0.917], ["O", 0.779, 0.4997, 0.9493], ["O", 0.6182, 0.631, 0.9841], ["O", 0.9065, 0.6128, 0.6182], ["O", 0.8046, 0.964, 0.6271], ["O", 0.3579, 0.7233, 0.6254], ["La", 0.6634, 0.5628, 0.8303], ["La", 0.3204, 0.4469, 0.7695], ["La", 0.7321, 0.7435, 0.9277], ["O", 0.9994, 0.3409, 0.9561], ["O", 0.9336, 0.1254, 0.8777], ["O", 0.8205, 0.3621, 0.7048], ["O", 0.3432, 0.8428, 0.4359], ["O", 0.3839, 0.9843, 0.5767], ["O", 0.3479, 0.6442, 0.7222], ["La", 0.3124, 0.5169, 0.5052], ["O", 0.2496, 0.1453, 0.6639], ["O", 0.43, 0.3315, 0.5297], ["La", 0.4871, 0.2333, 0.4734], ["O", 0.8572, 0.1219, 0.4794], ["La", 0.4267, 0.0177, 0.9217], ["La", 0.1254, 0.6846, 0.708], ["La", 0.7872, 0.563, 0.6739], ["O", 0.1368, 0.0036, 0.8251], ["O", 0.4546, 0.5827, 0.5545], ["O", 0.9494, 0.5987, 0.7256], ["O", 0.5097, 0.0121, 0.4664]]}, "structure_after_r2scan": {"lattice_angstrom": [[10.9, 0.0, 0.0], [0.0, 10.9, 0.0], [0.0, 0.0, 32.979]], "sites_fractional": [["Ga", 0.0028, 0.9855, 0.4141], ["Ga", 0.2654, 0.2532, 0.4086], ["Ga", 0.0141, 0.51, 0.4112], ["Ga", 0.2334, 0.7344, 0.4071], ["Ga", 0.4562, 0.9582, 0.4137], ["Ga", 0.8041, 0.2775, 0.4249], ["Ga", 0.4784, 0.4887, 0.4128], ["Ga", 0.7646, 0.7723, 0.408], ["P", 0.1255, 0.3717, 0.3715], ["P", 0.3795, 0.117, 0.3699], ["P", 0.1213, 0.8732, 0.3682], ["P", 0.3734, 0.6204, 0.3696], ["P", 0.6336, 0.377, 0.3749], ["P", 0.8836, 0.1318, 0.3765], ["P", 0.6174, 0.8784, 0.3717], ["P", 0.8752, 0.6256, 0.3712], ["Ga", 0.9987, 0.2496, 0.3305], ["Ga", 0.2494, 0.9994, 0.3292], ["Ga", 0.9973, 0.7491, 0.3289], ["Ga", 0.249, 0.4965, 0.3295], ["Ga", 0.5075, 0.252, 0.3318], ["Ga", 0.751, 0.007, 0.3324], ["Ga", 0.4992, 0.7485, 0.3298], ["Ga", 0.7474, 0.4991, 0.3307], ["P", 0.125, 0.125, 0.2892], ["P", 0.375, 0.375, 0.2892], ["P", 0.125, 0.625, 0.2892], ["P", 0.375, 0.875, 0.2892], ["P", 0.625, 0.125, 0.2892], ["P", 0.875, 0.375, 0.2892], ["P", 0.625, 0.625, 0.2892], ["P", 0.875, 0.875, 0.2892], ["Ga", 0.0, 0.0, 0.2479], ["Ga", 0.25, 0.25, 0.2479], ["Ga", 0.0, 0.5, 0.2479], ["Ga", 0.25, 0.75, 0.2479], ["Ga", 0.5, 0.0, 0.2479], ["Ga", 0.75, 0.25, 0.2479], ["Ga", 0.5, 0.5, 0.2479], ["Ga", 0.75, 0.75, 0.2479], ["P", 0.125, 0.375, 0.2066], ["P", 0.375, 0.125, 0.2066], ["P", 0.125, 0.875, 0.2066], ["P", 0.375, 0.625, 0.2066], ["P", 0.625, 0.375, 0.2066], ["P", 0.875, 0.125, 0.2066], ["P", 0.625, 0.875, 0.2066], ["P", 0.875, 0.625, 0.2066], ["Ga", 0.0, 0.25, 0.1653], ["Ga", 0.25, 0.0, 0.1653], ["Ga", 0.0, 0.75, 0.1653], ["Ga", 0.25, 0.5, 0.1653], ["Ga", 0.5, 0.25, 0.1653], ["Ga", 0.75, 0.0, 0.1653], ["Ga", 0.5, 0.75, 0.1653], ["Ga", 0.75, 0.5, 0.1653], ["P", 0.125, 0.125, 0.1239], ["P", 0.375, 0.375, 0.1239], ["P", 0.125, 0.625, 0.1239], ["P", 0.375, 0.875, 0.1239], ["P", 0.625, 0.125, 0.1239], ["P", 0.875, 0.375, 0.1239], ["P", 0.625, 0.625, 0.1239], ["P", 0.875, 0.875, 0.1239], ["Ga", 0.9967, 0.0007, 0.0823], ["Ga", 0.2548, 0.2471, 0.0821], ["Ga", 0.0055, 0.4965, 0.0823], ["Ga", 0.2435, 0.7561, 0.0827], ["Ga", 0.4966, 0.0007, 0.0843], ["Ga", 0.7488, 0.2525, 0.0822], ["Ga", 0.4986, 0.5001, 0.0817], ["Ga", 0.758, 0.7442, 0.0839], ["P", 0.1393, 0.3789, 0.041], ["P", 0.366, 0.1072, 0.0401], ["P", 0.1071, 0.8666, 0.0394], ["P", 0.3755, 0.6387, 0.0429], ["P", 0.6192, 0.3699, 0.0388], ["P", 0.8782, 0.1323, 0.041], ["P", 0.629, 0.8745, 0.0479], ["P", 0.8856, 0.6252, 0.0405], ["Ga", 0.0198, 0.2429, 0.0011], ["Ga", 0.2137, 0.9965, 0.9976], ["Ga", 0.0147, 0.7284, 0.9908], ["Ga", 0.2479, 0.529, 0.0005], ["Ga", 0.5085, 0.2132, 0.0013], ["Ga", 0.738, 0.0052, 0.0076], ["Ga", 0.5192, 0.7505, 0.0048], ["Ga", 0.7433, 0.5171, 0.004], ["O", 0.9044, 0.4152, 0.4426], ["O", 0.1214, 0.6264, 0.4362], ["O", 0.8524, 0.8917, 0.5259], ["La", 0.3845, 0.505, 0.6757], ["O", 0.0822, 0.4908, 0.7922], ["La", 0.2595, 0.8492, 0.8142], ["O", 0.0099, 0.2544, 0.6771], ["O", 0.9611, 0.2009, 0.7859], ["La", 0.5605, 0.4394, 0.9361], ["O", 0.5677, 0.823, 0.5899], ["O", 0.3403, 0.4921, 0.954], ["O", 0.869, 0.8938, 0.8066], ["La", 0.9716, 0.516, 0.9171], ["O", 0.136, 0.1348, 0.9783], ["La", 0.7864, 0.7869, 0.5799], ["O", 0.508, 0.5381, 0.465], ["La", 0.6377, 0.9259, 0.82], ["O", 0.536, 0.6089, 0.8968], ["La", 0.7434, 0.091, 0.9174], ["O", 0.1341, 0.4142, 0.5273], ["La", 0.9227, 0.465, 0.5687], ["O", 0.7256, 0.7861, 0.6881], ["O", 0.572, 0.0742, 0.8739], ["O", 0.3662, 0.3734, 0.4307], ["O", 0.2545, 0.1737, 0.4574], ["O", 0.4995, 0.8189, 0.9539], ["O", 0.1002, 0.7946, 0.7627], ["La", 0.4322, 0.1083, 0.7311], ["O", 0.1227, 0.3885, 0.8836], ["O", 0.6755, 0.3111, 0.4624], ["O", 0.6018, 0.1606, 0.6896], ["O", 0.1361, 0.6218, 0.9712], ["Ti", 0.8441, 0.8993, 0.6758], ["O", 0.841, 0.0245, 0.7106], ["La", 0.7178, 0.5397, 0.475], ["La", 0.5486, 0.0264, 0.6291], ["La", 0.9584, 0.6538, 0.8054], ["O", 0.2928, 0.1669, 0.8853], ["O", 0.0769, 0.9802, 0.4645], ["O", 0.4865, 0.4343, 0.8044], ["La", 0.224, 0.3026, 0.9369], ["O", 0.9402, 0.7349, 0.9409], ["La", 0.522, 0.7611, 0.7298], ["O", 0.6091, 0.1723, 0.7914], ["O", 0.7258, 0.4126, 0.5319], ["O", 0.7933, 0.9351, 0.961], ["La", 0.0691, 0.2149, 0.4958], ["La", 0.5751, 0.4039, 0.5809], ["O", 0.7478, 0.8966, 0.8817], ["La", 0.9921, 0.7666, 0.4884], ["Ti", 0.4603, 0.6957, 0.6008], ["La", 0.4639, 0.2421, 0.8417], ["O", 0.1656, 0.4213, 0.7131], ["O", 0.6138, 0.7317, 0.7937], ["La", 0.6086, 0.3599, 0.7436], ["La", 0.7955, 0.2097, 0.659], ["O", 0.512, 0.2227, 0.6055], ["O", 0.4468, 0.9296, 0.775], ["La", 0.9599, 0.3813, 0.7436], ["La", 0.7205, 0.97, 0.4799], ["O", 0.4041, 0.3413, 0.7205], ["La", 0.2466, 0.9241, 0.6546], ["La", 0.3025, 0.2215, 0.5818], ["O", 0.9085, 0.2565, 0.5428], ["La", 0.9694, 0.9003, 0.8726], ["Ti", 0.7688, 0.2495, 0.5114], ["La", 0.27, 0.9485, 0.4945], ["O", 0.6538, 0.1402, 0.5247], ["O", 0.7101, 0.7459, 0.4598], ["O", 0.4456, 0.2486, 0.9504], ["Ti", 0.1725, 0.2777, 0.682], ["O", 0.0128, 0.8553, 0.6771], ["O", 0.6263, 0.1087, 0.9807], ["O", 0.3751, 0.8542, 0.8733], ["O", 0.2569, 0.9069, 0.9526], ["O", 0.5529, 0.5789, 0.6269], ["O", 0.1037, 0.7422, 0.8514], ["La", 0.7861, 0.242, 0.8275], ["O", 0.868, 0.6273, 0.5263], ["O", 0.4366, 0.9358, 0.6853], ["O", 0.837, 0.6197, 0.866], ["O", 0.7678, 0.3887, 0.6184], ["O", 0.6398, 0.3456, 0.8747], ["O", 0.2894, 0.2459, 0.7979], ["O", 0.2437, 0.3454, 0.6375], ["O", 0.8756, 0.8845, 0.4303], ["O", 0.7814, 0.4239, 0.7937], ["O", 0.1945, 0.1055, 0.5363], ["O", 0.5718, 0.5503, 0.71], ["La", 0.9904, 0.992, 0.7615], ["O", 0.1906, 0.7575, 0.5103], ["La", 0.1193, 0.2127, 0.84], ["La", 0.3351, 0.7119, 0.9225], ["O", 0.7748, 0.4913, 0.9494], ["O", 0.6181, 0.6237, 0.9866], ["O", 0.8805, 0.6356, 0.615], ["O", 0.7895, 0.9726, 0.6289], ["O", 0.3316, 0.7163, 0.6367], ["La", 0.6412, 0.5561, 0.8354], ["La", 0.289, 0.4496, 0.7751], ["La", 0.7214, 0.7404, 0.9291], ["O", 0.0024, 0.34, 0.9569], ["O", 0.9122, 0.123, 0.8748], ["O", 0.7824, 0.3692, 0.7041], ["O", 0.3378, 0.8478, 0.4324], ["O", 0.3423, 0.0192, 0.6065], ["O", 0.3247, 0.6396, 0.7284], ["La", 0.2907, 0.5359, 0.5058], ["O", 0.2353, 0.1193, 0.6937], ["O", 0.4093, 0.341, 0.5326], ["La", 0.4734, 0.2376, 0.4774], ["O", 0.8483, 0.1619, 0.4687], ["La", 0.4146, 0.0174, 0.9211], ["La", 0.1035, 0.6756, 0.7071], ["La", 0.7614, 0.5646, 0.6705], ["O", 0.1173, 0.9977, 0.824], ["O", 0.4214, 0.6019, 0.5579], ["O", 0.9278, 0.5923, 0.7249], ["O", 0.5005, 0.0181, 0.4642]]}, "definitions": "The barrier for holes is the channel's valence edge less the insulator's, and that for electrons is the insulator's conduction edge less the channel's. By our own rule, the glass's valence edge passes over one filled level for every 20 anions, which in oxides usually puts it 0.2 to 0.7 eV under the highest, and with nitrogen can put it further. Its conduction edge passes over up to as many empty levels that are spread over fewer than ten atoms.", "run_times": ["r²SCAN and HSE06 on the channel's crystal in our DFT code (8 atoms): 15 s on 16 vCPUs (AMD EPYC).", "melt, quench and vibrations of the glass with PET-MAD, 6 runs (92 atoms): 1,781 to 1,910 s each on 4 vCPUs (AMD EPYC).", "r²SCAN relaxation of the glass in our DFT code, 6 runs (92 atoms): 167 to 620 s each on 16 vCPUs (AMD EPYC).", "levels of the glass in our DFT code, once with HSE06 and twice with dielectric-dependent PBE0, 6 runs (92 atoms): 241 to 458 s each on 16 vCPUs (AMD EPYC, Intel Xeon).", "melt and quench of the insulator on the channel with PET-MAD, 10 runs (207 atoms): 588 to 1,758 s each on 16 vCPUs (AMD EPYC, Intel Xeon).", "r²SCAN relaxation of the stack in our DFT code, 10 runs (207 atoms): 202 to 767 s each on 16 vCPUs (AMD EPYC, Intel Xeon)."]}